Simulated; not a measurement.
{"formula": "CaCuO2", "space_group": "Cmcm", "property": "magnetic ordering temperature, exchange couplings and magnons", "method": {"name": "r²SCAN linear response, with a classical Monte Carlo", "program": "The DFT code and UppASD 6.0.2"}, "notes": ["The spins are turned slightly, with all the electrons free to relax, and the energy is mapped on E = −Σ J e·e over pairs of unit vectors, so a positive J favours parallel spins.", "The response leaves out the U with which the crystal was relaxed.", "The Curie–Weiss temperature is much rougher than an ordering temperature, and can have the wrong sign where couplings compete.", "A coupling's neighbours are the number of such pairs that an atom of its first site has, on average.", "With the same couplings, quantum spins S would have mean-field and Curie–Weiss temperatures (S + 1)/S times as large as these classical ones.", "The remaining notes are on the crystal's structure and ground state.", "In our tests on ten oxides and oxychlorides of divalent Cu, the gap in r²SCAN with a U missed measured ones by 0.4 eV on average, and was from 1.0 too narrow to 0.4 too wide.", "r²SCAN+U can choose the wrong magnetic order, or give one to a crystal that really has none."], "caution": "Some of these results are doubtful; see the notes after them.", "values": {"neel_temperature_K": null, "mean_field_temperature_K": 495, "curie_weiss_temperature_K": -382, "model_keeps_the_order": true, "magnon_bandwidth_meV": 433, "mean_spins_with_what_they_induce_μB": {"Cu": 0.67}, "chief_couplings": [{"pair": "Cu–Cu", "distance_Å": 2.75, "neighbours": 2, "spins": "half opposed", "J_meV": 3.1}, {"pair": "Cu–Cu", "distance_Å": 3.3, "neighbours": 2, "spins": "opposed", "J_meV": -0.7}, {"pair": "Cu–Cu", "distance_Å": 3.83, "neighbours": 2, "spins": "opposed", "J_meV": -56.8}, {"pair": "Cu–Cu", "distance_Å": 6.46, "neighbours": 2, "spins": "parallel", "J_meV": -0.08}, {"pair": "Cu–Cu", "distance_Å": 6.46, "neighbours": 2, "spins": "opposed", "J_meV": -0.04}, {"pair": "Cu–Cu", "distance_Å": 7.65, "neighbours": 2, "spins": "parallel", "J_meV": 6.5}]}, "structure": {"cell": {"a": 3.296, "b": 15.853, "c": 3.825}, "sites": [["Ca", "4c", 0, 0.1722, 0.25], ["Cu", "4c", 0, 0.4376, 0.25], ["O", "4c", 0, 0.3166, 0.25], ["O", "4c", 0, 0.5595, 0.25]], "relaxed_in": "r²SCAN+U (U = 3 eV on Cu)", "starting_structure": "a calculated one from the Alexandria database"}, "ground_state": {"method": "r²SCAN+U", "program": "dft", "energy_above_hull_meV_per_atom": 18, "magnetic_order": "antiferromagnetic"}, "notes_on_the_results": {"notes": ["In this calculation it is an insulator.", "All of one atom's couplings add up to: Cu +128 meV. In such a sum each counts as positive where it favours this order. The model fades them out between 7 and 14 Å, and each sum is of the faded ones, though the chief couplings are given whole. In the model, parallel spins lie 113 meV per spin above this order, with the structure held.", "This order isn't quite stable in the model, but cooling it in UppASD finds nothing that is lower by a thousandth of its energy.", "In a classical Monte Carlo (UppASD) it orders at 51 K, against 495 K in mean field. Its couplings of over a twentieth of the strongest join the spins only into chains. The Monte Carlo's figure then rests on what little holds the order together, and on the shape of the sample that was simulated, so it isn't given as a value. Whether and where the real crystal orders would also depend on quantum fluctuations and on the anisotropy, which is left out.", "The magnons are from linear spin-wave theory without anisotropy, and the long waves depend too much on distant couplings to be settled.", "The response is on a k-mesh of 108 points, with a smearing of 0.05 eV.", "On Cu, r²SCAN's magnons are probably too high, as Sr₂CuO₂Cl₂'s are by nearly half.", "The remaining notes are on the crystal's structure and ground state.", "Another structure of this formula, one from the Materials Project in space group P4/mmm, lies 5 meV per atom below the crystal."]}, "run_times": {"this_property": ["r²SCAN single point (16 atoms, 90 k-points, spin-polarised, light settings): 19 s on 16 vCPUs (AMD EPYC).", "r²SCAN single point with exchange couplings (16 atoms, 108 k-points, spin-polarised): 3.8 min on 16 vCPUs (Intel Xeon).", "UppASD, classical Heisenberg Monte Carlo temperature scan with the model's ground state and spin waves (4 spins and 460 couplings per cell, supercells of some thousands of spins): 5.5 min on 2 vCPUs (AMD EPYC).", "Together these used 77 vCPU-minutes."]}}